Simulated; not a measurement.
{"material": "amorphous SiO₂/largely crystalline HfO₂ with an oxide layer of 75% Pr and 25% Sc", "family": "dipole layers between amorphous silica and largely crystalline hafnia", "design": {"dopant": "Pr", "codopant": "Sc", "share": 25}, "added_cations_1e14_per_cm2": {"Pr": 5.44, "Sc": 1.81}, "method": "Learned potentials made this structure. NEP89 quenched the two films, and PET-MAD relaxed them, and then, with every mass set to 25 u, melted the middle of the stack at 5000 K, held it at 3200 K for 4.5 ps, cooled it to 1400 K in 9 ps and then to 100 K, and relaxed it. r²SCAN in our DFT code at 500 eV (PAW, Γ point, dipole correction) then relaxed it for up to 12 steps, towards 0.12 eV/Å. Atoms tagged 0 stayed where the potentials put them, and those tagged 2 moved as one body. The undoped stacks' and crystalline oxides' values were calculated beforehand in our DFT code, with the same PAW files. A threshold shift is the vacuum step of a blank, which is the same stack with a layer of HfO₂, less this stack's. The learned potential is poor for open 4f shells, so it melted La in place of Pr, and only the DFT relaxation tells the two apart. There Pr is trivalent, with its 4f electrons held in the core, so their levels are left out of the gap.", "check_against_measurements": "This method missed its check: for six elements, differences between mean shifts were 0.32 V off, where 0.25 was allowed and predicting no change gives 0.44. That supports a large change's direction, and not its size. The other quantities are unchecked. No measured shift was compared for Pr. Measured with Sc alone, in other stacks: −0.05 V for a whole film of its oxide, with fixed charge taken out (Adachi et al., ECS Transactions 11(4), 157, 2007).", "limits": "There is no silicon channel, gate metal or fixed charge, and the layer was put at the interface by hand. The potentials have no explicit long-range electrostatics. PET-MAD's energies favour large dipoles more than r²SCAN's do, so it probably exaggerates differences between layers. The slab's free faces can set its gap. The melt's height is fixed by an assumed volume for each oxide, which the added thickness mostly repeats.", "note": "This is one small glass. Its step scatters from glass to glass by 0.6 to 1.2 V, depending on the layer, so only the mean of many is a prediction. A state's shares are as our DFT code divides it among the atoms, and another division would give other shares.", "caution": "Some of these results are doubtful; see the notes after them.", "zero_of_the_shifts": "The blank only adds HfO₂ to HfO₂, which should shift nothing, yet its vacuum step lies 0.26 ± 0.05 V from that of the stack with no layer, for an unknown cause. So the zero of these shifts is unsure by about that much, and those from the blank were mostly more negative than the measured ones.", "threshold_shift_of_all_cells_V": {"mean": -0.651, "standard_error": 0.072, "cells": 128, "mean_from_the_stack_with_no_layer": -0.387}, "r2SCAN": {"vacuum_step_hafnia_less_silica_eV": -0.389, "slab_gap_eV": 4.146, "highest_filled_state_shares": {"O": 0.95, "Si": 0.0, "Hf": 0.02, "Sc": 0.02, "Pr": 0.02}, "lowest_empty_state_shares": {"O": 0.65, "Si": 0.28, "Hf": 0.0, "Sc": 0.0, "Pr": 0.06}, "threshold_shift_V": -1.17, "largest_force_left_eV_per_angstrom": 0.098, "dopants": {"Pr": {"effective_coordination_number": 5.28, "oxygen_bond_angstrom": 2.417, "share_of_its_oxygens_on_Si": 0.54, "share_of_its_oxygens_on_Hf": 0.38}, "Sc": {"effective_coordination_number": 4.88, "oxygen_bond_angstrom": 2.09, "share_of_its_oxygens_on_Si": 0.33, "share_of_its_oxygens_on_Hf": 0.44}}, "Si_O_Si_bridges": 42, "oxygens_on_one_Si": 12, "O_O_bonds": 0}, "structure_from_the_learned_potentials": {"cell_angstrom": [10.5, 10.5, 29.0], "elements": "O O Si O O O O Si Si O O Si O O O Si O O Si Si Si O O Si O O O Si O O Si Si O O O O O Si Si O O O Si Si O O Si O O Si O O O O O O O O O Si O Si Si O O O O Si Si O O Si O Hf O Hf O Hf Hf O O Hf Hf O O O O Hf O O O O O O O Hf O Hf O Hf O Hf O O Hf O O Hf O O O Hf O Hf O O O O O Hf O O O Hf O O O O Hf Hf O Hf Hf Hf O O O Hf O O O O O Hf Sc Pr O O O O Pr O Pr O O O Pr Pr Pr O Sc O O O", "tags": "01110100010100111001001000001100110001001010111011101010000110101111011111221112112122221122211211111212211122222222111112111212122112122221122211111111111111111111", "positions_angstrom": [[2.293, 9.936, 7.076], [7.81, 0.681, 9.976], [5.538, 7.721, 12.011], [2.175, 7.927, 11.248], [10.026, 10.475, 7.281], [9.504, 5.716, 11.88], [7.614, 9.796, 5.972], [3.198, 8.731, 6.482], [0.568, 2.601, 8.549], [2.656, 5.327, 10.834], [9.346, 1.275, 5.184], [4.958, 0.204, 12.094], [1.461, 1.271, 8.557], [9.196, 4.045, 5.316], [6.084, 6.865, 16.266], [6.598, 6.509, 9.629], [6.87, 7.567, 12.899], [6.15, 9.936, 8.128], [1.002, 10.329, 7.976], [8.791, 9.718, 15.386], [3.392, 6.002, 7.358], [3.493, 7.612, 7.634], [5.727, 3.704, 12.711], [0.441, 7.893, 5.681], [5.853, 1.203, 6.166], [0.282, 7.858, 7.323], [1.754, 5.787, 7.424], [6.083, 5.442, 6.623], [6.043, 5.319, 10.542], [5.203, 0.364, 10.475], [0.398, 6.431, 8.133], [9.341, 2.633, 6.105], [7.193, 3.134, 10.577], [1.382, 2.0, 13.239], [2.081, 8.043, 5.409], [0.166, 2.857, 7.007], [4.703, 9.292, 6.0], [3.15, 4.22, 9.717], [6.062, 10.117, 6.511], [10.09, 9.16, 5.1], [4.332, 3.37, 10.451], [6.029, 2.026, 8.627], [2.76, 6.554, 11.937], [9.2, 10.286, 5.876], [0.974, 9.394, 9.32], [1.667, 3.587, 9.325], [0.989, 8.961, 10.865], [9.614, 5.577, 7.538], [9.969, 8.324, 11.191], [1.972, 0.514, 13.013], [9.719, 2.603, 9.498], [6.267, 6.156, 8.066], [4.327, 6.673, 12.36], [4.55, 5.86, 6.157], [3.512, 0.774, 12.513], [10.116, 6.56, 5.169], [7.469, 5.895, 5.85], [5.995, 3.833, 6.627], [8.076, 2.392, 7.085], [6.275, 0.572, 9.312], [4.844, 9.126, 12.368], [9.087, 5.544, 5.961], [8.471, 2.162, 10.487], [3.85, 4.76, 8.328], [8.186, 6.831, 9.798], [1.877, 6.158, 13.221], [5.862, 7.77, 10.379], [9.515, 6.776, 10.724], [6.465, 2.39, 7.109], [7.379, 9.018, 15.817], [0.293, 6.462, 9.707], [5.8, 3.833, 11.127], [6.379, 4.584, 20.142], [8.199, 0.529, 19.794], [4.629, 0.5, 21.89], [8.121, 1.762, 23.469], [1.134, 2.024, 18.152], [2.817, 3.28, 18.492], [9.813, 3.199, 18.643], [6.367, 2.913, 23.898], [2.883, 1.747, 19.913], [6.569, 8.314, 17.625], [9.867, 4.348, 22.367], [1.03, 4.504, 18.368], [4.628, 5.75, 21.885], [9.874, 0.471, 23.844], [1.117, 0.505, 21.886], [4.623, 7.009, 23.467], [2.884, 3.398, 16.478], [9.844, 7.104, 19.992], [9.876, 8.163, 23.896], [8.124, 8.478, 22.083], [4.626, 8.477, 22.078], [6.355, 10.235, 20.293], [0.206, 4.051, 14.643], [4.622, 1.762, 23.47], [7.776, 2.189, 18.791], [4.656, 5.874, 19.835], [8.32, 7.302, 18.029], [6.345, 3.465, 18.174], [4.696, 9.373, 18.177], [1.118, 1.763, 23.468], [9.777, 4.603, 20.231], [1.118, 3.229, 22.077], [1.12, 7.013, 23.463], [2.889, 9.737, 20.218], [9.553, 2.882, 16.678], [8.132, 6.0, 19.64], [6.377, 0.472, 23.841], [4.62, 3.224, 22.075], [2.87, 5.72, 23.829], [9.874, 9.6, 22.37], [8.116, 5.755, 21.886], [2.869, 4.343, 22.364], [8.118, 3.228, 22.079], [1.112, 5.753, 21.883], [1.765, 10.171, 14.375], [2.894, 4.569, 20.221], [0.94, 7.289, 18.063], [1.059, 5.98, 19.704], [2.999, 7.037, 19.579], [2.871, 8.16, 23.895], [9.944, 1.729, 20.009], [4.531, 0.398, 19.706], [8.229, 4.667, 18.096], [6.371, 5.72, 23.842], [1.305, 9.798, 18.198], [6.371, 8.162, 23.9], [2.786, 8.416, 18.135], [6.376, 9.595, 22.372], [8.129, 0.505, 21.888], [1.202, 0.638, 19.729], [9.88, 8.587, 18.423], [6.369, 4.347, 22.369], [4.937, 2.087, 18.619], [9.868, 2.914, 23.896], [2.871, 0.471, 23.837], [8.122, 7.01, 23.471], [2.87, 2.912, 23.894], [6.188, 7.105, 19.364], [9.918, 9.76, 20.155], [1.123, 8.48, 22.073], [9.867, 5.721, 23.839], [2.874, 9.596, 22.37], [7.709, 7.039, 14.736], [8.384, 10.147, 12.438], [4.545, 4.785, 18.143], [6.019, 3.49, 16.23], [8.036, 9.759, 18.291], [1.071, 10.262, 11.822], [4.354, 5.334, 15.864], [9.058, 1.938, 11.968], [0.974, 7.868, 15.039], [9.992, 9.459, 16.436], [3.03, 7.444, 16.405], [9.623, 6.706, 15.57], [0.995, 2.056, 15.678], [7.089, 2.734, 14.281], [0.509, 4.08, 12.502], [9.201, 8.767, 14.071], [9.315, 4.792, 15.901], [6.268, 0.765, 12.855], [7.795, 4.975, 14.674], [8.61, 0.679, 14.698]]}, "structure_after_r2SCAN": {"cell_angstrom": [10.5, 10.5, 29.0], "elements": "O O Si O O O O Si Si O O Si O O O Si O O Si Si Si O O Si O O O Si O O Si Si O O O O O Si Si O O O Si Si O O Si O O Si O O O O O O O O O Si O Si Si O O O O Si Si O O Si O Hf O Hf O Hf Hf O O Hf Hf O O O O Hf O O O O O O O Hf O Hf O Hf O Hf O O Hf O O Hf O O O Hf O Hf O O O O O Hf O O O Hf O O O O Hf Hf O Hf Hf Hf O O O Hf O O O O O Hf Sc Pr O O O O Pr O Pr O O O Pr Pr Pr O Sc O O O", "tags": "01110100010100111001001000001100110001001010111011101010000110101111011111221112112122221122211211111212211122222222111112111212122112122221122211111111111111111111", "positions_angstrom": [[2.293, 9.936, 7.076], [7.823, 0.669, 9.935], [5.533, 7.733, 11.911], [2.21, 7.912, 11.154], [10.026, 10.475, 7.281], [9.46, 5.753, 11.879], [7.614, 9.796, 5.972], [3.198, 8.731, 6.482], [0.568, 2.601, 8.549], [2.654, 5.313, 10.797], [9.346, 1.275, 5.184], [4.964, 0.171, 12.036], [1.461, 1.271, 8.557], [9.196, 4.045, 5.316], [6.222, 6.548, 15.881], [6.588, 6.507, 9.618], [6.952, 7.614, 12.649], [6.15, 9.936, 8.128], [1.002, 10.329, 7.976], [8.868, 9.484, 15.128], [3.392, 6.002, 7.358], [3.493, 7.612, 7.634], [5.705, 3.721, 12.737], [0.441, 7.893, 5.681], [5.853, 1.203, 6.166], [0.282, 7.858, 7.323], [1.754, 5.787, 7.424], [6.083, 5.442, 6.623], [6.087, 5.309, 10.547], [5.198, 0.308, 10.42], [0.398, 6.431, 8.133], [9.341, 2.633, 6.105], [7.188, 3.106, 10.603], [1.388, 2.019, 12.98], [2.081, 8.043, 5.409], [0.166, 2.857, 7.007], [4.703, 9.292, 6.0], [3.161, 4.194, 9.707], [6.062, 10.117, 6.511], [10.09, 9.16, 5.1], [4.35, 3.37, 10.447], [6.029, 2.026, 8.627], [2.798, 6.558, 11.861], [9.2, 10.286, 5.876], [0.994, 9.343, 9.254], [1.678, 3.579, 9.304], [1.004, 8.931, 10.794], [9.614, 5.577, 7.538], [9.979, 8.325, 11.097], [1.982, 0.532, 12.842], [9.716, 2.604, 9.5], [6.267, 6.156, 8.066], [4.36, 6.648, 12.295], [4.55, 5.86, 6.157], [3.53, 0.784, 12.396], [10.116, 6.56, 5.169], [7.469, 5.895, 5.85], [5.995, 3.833, 6.627], [8.076, 2.392, 7.085], [6.282, 0.571, 9.295], [4.803, 9.098, 12.331], [9.087, 5.544, 5.961], [8.47, 2.141, 10.49], [3.85, 4.76, 8.328], [8.168, 6.87, 9.771], [1.896, 6.181, 13.129], [5.77, 7.761, 10.268], [9.493, 6.777, 10.697], [6.465, 2.39, 7.109], [7.483, 8.714, 15.502], [0.278, 6.415, 9.703], [5.804, 3.835, 11.156], [6.438, 4.254, 19.787], [8.258, 0.198, 19.429], [4.695, 0.158, 21.52], [8.187, 1.419, 23.099], [1.199, 1.735, 17.825], [2.926, 2.949, 18.158], [9.862, 2.86, 18.294], [6.433, 2.57, 23.528], [2.957, 1.409, 19.56], [6.629, 7.981, 17.26], [9.933, 4.005, 21.997], [1.066, 4.212, 17.954], [4.694, 5.407, 21.515], [9.94, 0.129, 23.473], [1.184, 0.163, 21.516], [4.689, 6.667, 23.096], [3.026, 3.069, 16.154], [9.924, 6.762, 19.642], [9.942, 7.82, 23.526], [8.19, 8.135, 21.713], [4.692, 8.134, 21.708], [6.422, 9.902, 19.936], [0.533, 4.069, 14.63], [4.688, 1.419, 23.099], [7.835, 1.865, 18.438], [4.719, 5.564, 19.484], [8.374, 6.977, 17.714], [6.411, 3.174, 17.86], [4.788, 9.065, 17.831], [1.184, 1.42, 23.098], [9.848, 4.256, 19.869], [1.184, 2.887, 21.706], [1.186, 6.67, 23.093], [2.978, 9.401, 19.851], [9.56, 2.629, 16.305], [8.196, 5.682, 19.312], [6.444, 0.129, 23.471], [4.687, 2.881, 21.704], [2.936, 5.378, 23.458], [9.94, 9.257, 22.0], [8.183, 5.413, 21.516], [2.935, 4.0, 21.994], [8.184, 2.886, 21.708], [1.178, 5.41, 21.513], [1.773, 10.22, 14.222], [2.946, 4.231, 19.848], [1.019, 7.002, 17.701], [1.132, 5.645, 19.324], [3.06, 6.7, 19.249], [2.937, 7.817, 23.524], [10.005, 1.381, 19.642], [4.613, 0.076, 19.342], [8.296, 4.366, 17.772], [6.438, 5.378, 23.472], [1.435, 9.498, 17.821], [6.437, 7.819, 23.53], [2.891, 8.118, 17.844], [6.443, 9.253, 22.002], [8.195, 0.162, 21.518], [1.272, 0.311, 19.36], [9.927, 8.249, 18.082], [6.436, 4.004, 21.999], [4.996, 1.788, 18.266], [9.935, 2.571, 23.526], [2.937, 0.128, 23.466], [8.189, 6.667, 23.1], [2.936, 2.569, 23.524], [6.238, 6.779, 19.013], [9.991, 9.422, 19.784], [1.189, 8.137, 21.702], [9.934, 5.379, 23.468], [2.94, 9.253, 21.999], [7.891, 6.793, 14.399], [8.365, 10.011, 12.29], [4.612, 4.48, 17.797], [6.128, 3.271, 15.918], [8.08, 9.425, 17.95], [1.094, 10.258, 11.683], [4.449, 5.014, 15.487], [9.024, 1.872, 11.968], [1.101, 7.784, 14.899], [10.057, 9.283, 16.192], [3.156, 7.182, 16.094], [9.711, 6.587, 15.346], [1.097, 1.907, 15.419], [7.311, 2.564, 14.083], [0.564, 4.163, 12.479], [9.361, 8.614, 13.8], [9.494, 4.67, 15.772], [6.294, 0.708, 12.753], [8.112, 4.74, 14.372], [8.605, 0.45, 14.482]]}, "notes_on_the_results": {"known_limit": "Where our DFT code holds a lanthanide's 4f shell in the core, it uses pslibrary's PAW files with an added f projector. That projector was set by agreement with VASP, so a repeat in VASP isn't wholly independent. "}, "run_times": ["melt and quench of 2 cells with the learned potential PET-MAD, 64 runs (164 atoms): 2,229 to 6,141 s each on 4 vCPUs (AMD EPYC, Intel Xeon).", "r²SCAN relaxation in our DFT code, 128 runs (164 atoms): 141 to 1,591 s each on 16 vCPUs (AMD EPYC, Intel Xeon).", "HSE06 single point in our DFT code, 4 runs (164 atoms): 401 to 1,098 s each on 16 vCPUs (AMD EPYC, Intel Xeon)."]}